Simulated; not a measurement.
{"formula": "KCl2", "space_group": "C2/m", "property": "relaxed structure and formation energy", "method": {"name": "r²SCAN+rVV10", "program": "dft"}, "notes": ["The hull is built from a list of measured and predicted phases of these elements, in the same method. Most of those were relaxed by a learned potential and then loosely by DFT, which in a few left the potential's cell as it was.", "A label such as Cl1 counts that element's sites, in the structure's order.", "The formation energy is relative to bcc K and Cl₂ molecules.", "Our list of phases has no other structure of this formula, so none was compared.", "The gap of a halide in r²SCAN+rVV10 is typically 25 to 35% too narrow, by our tests."], "structure": {"cell": {"a": 19.704, "b": 4.308, "c": 4.395, "beta": 95.1}, "sites": [["K", "4i", 0.1616, 0, 0.2083], ["Cl", "4i", 0.3206, 0, 0.2895], ["Cl", "4i", 0.4518, 0, 0.0891]], "relaxed_in": "r²SCAN+rVV10", "before_relaxation": {"source": "a calculated one from the Open Quantum Materials Database", "space_group": "C2/m", "cell": {"a": 20.201, "b": 4.337, "c": 4.434, "beta": 90.24}, "sites": [["K", "4i", 0.1609, 0, 0.2525], ["Cl", "4i", 0.318, 0, 0.2522], ["Cl", "4i", 0.45, 0, 0.075]]}}, "values": {"formation_energy_eV_per_atom": -1.594, "energy_above_hull_meV_per_atom": 23, "cohesive_energy_eV_per_atom": 2.78, "band_gap_eV": 2.91, "gap_is_direct": true, "least_direct_gap_eV": 2.91, "density_g_per_cm3": 1.97, "volume_Å3_per_atom": 30.97, "magnetic_order": "none", "dimensions_of_bonding": 3, "is_polar": false, "nearest_neighbours_Å": {"Cl–Cl": 2.12, "K–Cl": 3.08}, "neighbours": {"K": "7 Cl at 3.08 to 3.29 Å", "Cl1": "1 Cl at 2.80 Å and 5 K (2 at 3.08, 2 at 3.11 and 1 at 3.12 Å)", "Cl2": "1 Cl at 2.12 Å and 2 K at 3.29 Å"}, "lowest_mixture_of_other_formulas": [{"formula": "KCl3", "space_group": "Pnma", "share_of_atoms": 0.667, "formation_energy_eV_per_atom": -1.281, "structure_is_from": "our own calculations"}, {"formula": "KCl", "space_group": "Fm-3m", "share_of_atoms": 0.333, "formation_energy_eV_per_atom": -2.288, "structure_is_from": "the Materials Project"}], "energy_above_that_mixture_meV_per_atom": 23}, "notes_on_the_results": {"notes": ["DFT reaches this structure both by itself and after a learned potential has taken the relaxation's first steps. No distortion of lower symmetry was looked for, except any that an order of spins or orbitals brings, so the crystal may be unstable against one.", "The relaxed crystal is itself among the listed phases, one from OQMD.", "No moments survive from a start with parallel spins.", "The band gap is direct, at the zone-boundary point k = (1, 0, 0). Here k is in the reciprocal axes of the conventional cell."], "on_the_method": {"known_error": "On compounds with a large volume per atom in our tests, it missed measured formation enthalpies by 0.06 eV per atom and volumes by 1.7% on average. Its competing phases and elements may have used any of our builds. Put on one zero, their energies agreed within 0.13 meV per atom in nine of ten, but about one magnetic run in fifty ended in another state."}}, "run_times": {"relaxation_and_ground_state": ["The learned potential PET-MAD, first guess at the structure, which DFT may not use (6 atoms): 16 s on 4 vCPUs (AMD EPYC).", "r²SCAN+rVV10 single point, 3 runs (6 atoms): from 8 s (243 k-points) to 12 s (60 k-points, spin-polarised) on 4 vCPUs (Intel Xeon), summing to 29 s.", "r²SCAN+rVV10 relaxation, 3 runs (6 atoms): from 8 s (30 k-points, 2 steps) to 18 s (30 k-points, 6 steps) on 4 vCPUs (Intel Xeon), summing to 37 s.", "r²SCAN+rVV10 single point with band energies, 3 runs (6 atoms, 60 k-points): from 13 s (bands at 13 k-points) to 16 s (bands at 111 k-points) on 4 vCPUs (Intel Xeon), summing to 43 s.", "Together these used 8.3 vCPU-minutes."]}}